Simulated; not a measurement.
{"formula": "Y3Ag3ZrTe8", "space_group": "R-3m", "property": "refractive index and optical absorption", "method": {"name": "r²SCAN+rVV10 by independent particles, moved to HSE06's gap, without excitons, local fields, phonons or spin–orbit coupling", "program": "dft", "known_error": "In our tests on 54 crystals with direct gaps over 1.2 eV, it missed the refractive index measured below the gap by 3% on average, while Abbe numbers were about a quarter too high, and absorption near the edge was often only half the measured."}, "notes": ["If p, d or f levels of Te form a band edge, spin–orbit coupling mixes them, which can brighten a weak or forbidden transition, though not one that parity forbids, and can shrink the spread between polarisations.", "The onsets share the error of HSE06's gap. In our tests on nine compounds of Cu with an early transition metal, HSE06 was usually too wide, by 0.3 eV on average, and in two such oxides of Ag it was within 0.25.", "Coordinates of k are in the reciprocal axes of the conventional cell.", "The remaining notes are on the crystal's structure and ground state.", "r²SCAN+rVV10 puts Cu's and Ag's filled d levels too high, so such a compound's gap is typically 0.6 to 1.1 eV too narrow, and can close.", "With spin–orbit coupling a gap in r²SCAN+rVV10 is usually too narrow, so it needn't be nearer the real one than the gap without."], "caution": "Some of these results are doubtful; see the notes after them.", "values": {"refractive_index_at_long_wavelengths": 3.18, "electronic_permittivity": 10.1, "refractive_index_at_589_nm": 3.78, "refractive_index_at_589_nm_by_polarisation": {"across c": 3.85, "along c": 3.7}, "birefringence_at_long_wavelengths": 0.162, "birefringence_at_589_nm": 0.145, "abbe_number": null, "onset_of_direct_absorption_at_1_per_μm_eV": 1.36, "onset_above_band_gap_eV": 0.39, "onset_of_direct_absorption_at_10_per_μm_eV": 1.95, "direct_absorption_at_589_nm_per_μm": 25, "efficiency_of_an_ideal_solar_cell_0.5_μm_thick_by_direct_absorption_percent": 21.8}, "structure": {"cell": {"a": 8.616, "c": 21.084}, "sites": [["Ag", "9d", 0.5, 0, 0.5], ["Y", "9e", 0.5, 0, 0], ["Zr", "3a", 0, 0, 0], ["Te", "6c", 0, 0, 0.2474], ["Te", "18h", 0.1605, 0.8395, 0.082]], "relaxed_in": "r²SCAN+rVV10", "starting_structure": "a calculated one from the Alexandria database"}, "ground_state": {"method": "r²SCAN+rVV10", "program": "dft", "energy_above_hull_meV_per_atom": 72, "magnetic_order": "none"}, "notes_on_the_results": {"notes": ["Every transition is moved up by 0.40 eV, which makes the least direct gap 1.16 eV, as in HSE06. The band gap in HSE06 is 0.97 eV, and without phonons nothing is absorbed between the two.", "The transition across r²SCAN+rVV10's least direct gap, at the zone-boundary point k = (0, 0, 1.5), is weak: its Kane energy 2|p|²/m is 0.09 eV, as a mean over polarisations (0.14 across c and 0.00 along c). That is summed over the 2 transitions within about 0.03 eV of the lowest. The first transition at that point whose mean Kane energy is 1 eV or more lies 0.82 eV higher.", "Some polarisation reaches 1 per μm at 1.35 eV, and at 1.53 eV all of them do, a spread of 0.18 eV. By axis, it is first reached at 1.35 eV across c and 1.53 eV along c.", "Up to 8 eV, the mean ε₂, smoothed by 0.1 eV, has peaks of 9.4 at 2.5 eV and 14 at 4.5 eV.", "Light of 589 nm lies above the direct gap, so the index there is the real part of a complex one, which we haven't tested and which can change fast with the wavelength. The mean index doesn't rise from 656 nm to 486, where it is 3.95 and 3.40, so it has no Abbe number.", "Sunlight (AM1.5G) offers 49.8 mA/cm² above the band gap of 0.97 eV, of which a film 500 nm thick on a mirror, with no reflection at its front, absorbs 35.1 by direct transitions. With only the radiative loss of a perfect absorber with that gap, a film's efficiency would be 21.8%.", "Spin–orbit coupling, which is left out, narrows the least direct gap by 0.29 eV, and may move the onsets by as much."]}, "run_times": {"this_property": ["HSE06 single point with band energies (15 atoms, 50 k-points, bands at 4 k-points): 61 s on 16 vCPUs (AMD EPYC).", "HSE06 single point (15 atoms, 50 k-points): 32 s on 16 vCPUs (AMD EPYC).", "r²SCAN+rVV10 single point with independent-particle optics (15 atoms, 4×4×4 k-mesh, 215 bands, k·p interpolation between the k-points): 2.7 min on 4 vCPUs (Intel Xeon).", "r²SCAN+rVV10 single point with independent-particle optics (15 atoms, 4×4×4 k-mesh, 1 k-point for the optics, 44 empty bands): 55 s on 4 vCPUs (Intel Xeon).", "Together these used 39 vCPU-minutes."]}}